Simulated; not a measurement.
{"formula": "VFe2Pd9", "space_group": "P4/mmm", "property": "plasma frequency and Fermi velocity", "method": {"name": "r²SCAN", "program": "The DFT code and BoltzTraP2 26.3.1", "known_error": "In our tests on 28 metals, its plasma frequencies missed the measured ones by 13% in the median and were mostly too high, most of all in the magnets Fe and FeSn, at 1.7 and 2.6 times the measured."}, "notes": ["BoltzTraP2 interpolated the bands from 300 irreducible k-points. The sums over the Fermi surface are at 300 K, without spin–orbit coupling. The plasma frequency is Drude's, unscreened. All electrons are taken to have one mean free path λ, which isn't calculated. Correlations that make electrons heavier are left out.", "These are the figures of the magnetic order that is given, and can change much with that order.", "The remaining notes are on the crystal's structure and ground state.", "r²SCAN puts the magnetic metals Cr, Fe and Co too low in energy beside many of their compounds, so one that has been made can seem unstable, most of all where that element is among its competing phases.", "r²SCAN can give a metal moments that are too large, or that the real one lacks, and can choose the wrong order."], "structure": {"cell": {"a": 3.855, "c": 11.655}, "sites": [["V", "1a", 0, 0, 0], ["Fe", "2g", 0, 0, 0.3348], ["Pd", "1c", 0.5, 0.5, 0], ["Pd", "2e", 0, 0.5, 0.5], ["Pd", "2h", 0.5, 0.5, 0.3332], ["Pd", "4i", 0, 0.5, 0.1666]], "relaxed_in": "r²SCAN", "starting_structure": "a calculated one from the Alexandria database"}, "values": {"plasma_frequency_eV": 3.4, "rms_fermi_velocity_1e5_m_per_s": 3.33, "resistivity_times_mean_free_path_1e-16_ohm_m2": 16.3, "lowest_plasma_frequency_eV": 2.18, "highest_plasma_frequency_eV": 3.87, "resistivity_times_mean_free_path_along_best_axis_1e-16_ohm_m2": 13.1, "resistivity_times_mean_free_path_along_worst_axis_1e-16_ohm_m2": 32.1, "spin_polarisation_of_current_percent": 22}, "ground_state": {"method": "r²SCAN", "program": "dft", "energy_above_hull_meV_per_atom": 8, "magnetic_order": "ferromagnetic"}, "notes_on_the_results": {"notes": ["The plasma frequency is 3.87 eV in the ab plane and 2.18 along c, with a root mean square of 3.40.", "The resistivity times λ is 13.1 × 10⁻¹⁶ Ω m² in the ab plane and 32.1 along c, with a harmonic mean of 16.3.", "The mean plasma frequency is 2.65 eV for the majority spin and 2.13 eV for the minority spin, which add in squares. In these sums the two spins have 0.27 and 0.31 states per eV and atom, with root-mean-square velocities of 3.81 and 2.85 × 10⁵ m/s. With one relaxation time, the current's spin polarisation is 22%, in favour of the majority spin."]}, "run_times": {"this_property": ["r²SCAN single point with band energies, 5 runs (12 atoms, 648 k-points, spin-polarised): from 29 s (bands at 56 k-points) to 63 s (bands at 320 k-points) on 16 vCPUs, summing to 3.6 min.", "BoltzTraP2, band interpolation and Boltzmann transport, 3 runs (12 atoms, 21 bands): from 7 s (56 irreducible k-points) to 7 s (300 irreducible k-points) on 4 vCPUs (Intel Xeon), summing to 21 s.", "Together these used 60 vCPU-minutes."]}}